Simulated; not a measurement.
{"formula": "C2H16N4O18P2U2", "space_group": "P-1", "property": "effective masses", "method": {"name": "r²SCAN+rVV10 without spin–orbit coupling or phonons, as the bare bands' conductivity masses, averaged over each edge's carriers at 300 K", "program": "The DFT code and BoltzTraP2 26.3.1"}, "notes": ["A carrier's mass is the harmonic mean over directions.", "The distance to the next band is the least at one k-point, among the states within 0.1 eV of the edge.", "Values are capped at 50 mₑ. A heavier mass is only rough, and the interpolation's noise can make it far too light.", "In reality an actinide's 5f bands are much changed by spin–orbit coupling and by correlation, which are left out, so the figures for any edge that is made of them are only a rough guide.", "Coordinates of k are in the reciprocal axes of the conventional cell.", "The remaining notes are on the crystal's structure and ground state.", "Where empty 5f levels set the gap, that in r²SCAN+rVV10 can be far narrower than a hybrid functional's, and we haven't tested it against measurement.", "With spin–orbit coupling a gap in r²SCAN+rVV10 is usually too narrow, so it needn't be nearer the real one than the gap without."], "caution": "Some of these results are doubtful; see the notes after them.", "structure": {"cell": {"a": 7.045, "b": 7.419, "c": 9.504, "alpha": 108.5, "beta": 99.3, "gamma": 102.04}, "sites": [["N", "2i", 0.0135, 0.2882, 0.1984], ["N", "2i", 0.3687, 0.2294, 0.9435], ["H", "2i", 0.2831, 0.2146, 1.0184], ["H", "2i", 0.2792, 0.2238, 0.8442], ["H", "2i", 0.3438, 0.4106, 0.5367], ["H", "2i", 0.3378, 0.6069, 0.0303], ["H", "2i", 0.4114, 0.0889, 0.2516], ["H", "2i", 0.3715, 0.8116, 0.7403], ["H", "2i", 0.4249, 0.1072, 0.9123], ["H", "2i", 0.4267, 0.556, 0.8629], ["U", "2i", 0.1491, 0.7256, 0.3252], ["C", "2i", 0.4664, 0.5838, 0.9847], ["P", "2i", 0.3227, 0.2347, 0.5663], ["O", "2i", 0.0421, 0.8902, 0.851], ["O", "2i", 0.0928, 0.7213, 0.134], ["O", "2i", 0.1021, 0.6045, 0.7618], ["O", "2i", 0.158, 0.2204, 0.6532], ["O", "2i", 0.1944, 0.3843, 0.2154], ["O", "2i", 0.1995, 0.7244, 0.5151], ["O", "2i", 0.2674, 0.0668, 0.4109], ["O", "2i", 0.481, 0.7509, 0.33], ["O", "2i", 0.5026, 0.1064, 0.1875]], "relaxed_in": "r²SCAN+rVV10", "starting_structure": "a measured one from the Crystallography Open Database"}, "values": {"electron_mass_mₑ": "over 50", "electron_masses_by_direction_mₑ": {"along a": "over 50", "at 20° from the normal to the ac plane": "over 50", "at 21° from c": "over 50"}, "electron_density_of_states_mass_mₑ": 47, "effective_density_of_conduction_states_at_300_K_per_cm3": 8.2e+21, "conduction_bottom_at": "zone-boundary point k = (0.5, −0.5, 0.5)", "distance_to_the_next_conduction_band_eV": 0.0, "hole_mass_mₑ": 12, "hole_masses_by_direction_mₑ": {"at 6° from a": 5.6, "at 12° from the normal to the ac plane": 19, "at 11° from the normal to the ab plane": "over 50"}, "hole_density_of_states_mass_mₑ": 13, "effective_density_of_valence_states_at_300_K_per_cm3": 1.1e+21, "valence_top_at": "near k = (0.17, −0.39, 0.06)", "distance_to_the_next_valence_band_eV": 0.01}, "ground_state": {"method": "r²SCAN+rVV10", "program": "dft", "energy_above_hull_meV_per_atom": 290, "magnetic_order": "none"}, "notes_on_the_results": {"notes": ["The conduction band comes within 0.02 eV of its bottom at a point near k = (0.17, −0.39, 0.06) too.", "Electrons, whose edge lies at the zone-boundary point k = (0.5, −0.5, 0.5): 760 mₑ along a, 7900 at 20° from the normal to the ac plane and 16000 at 21° from c, with a harmonic mean of 2000. Their band comes within 0.02 eV of that edge at a point near k = (0.17, −0.39, 0.06), where the gap counts as direct. Their density-of-states mass, with all bands and valleys, is 47.4 mₑ. At the edge's own wavevector, the next band lies 0.01 eV higher. Among the states within 0.1 eV of the edge, that vertical distance falls to zero.", "Holes, whose edge lies at a point near k = (0.17, −0.39, 0.06): 5.57 mₑ at 6° from a, 19.3 at 12° from the normal to the ac plane and 63 at 11° from the normal to the ab plane, with a harmonic mean of 12.1. Their density-of-states mass, with all bands and valleys, is 12.7 mₑ. At the edge's own wavevector, the next band lies 0.15 eV lower. Among the states within 0.1 eV of the edge, that vertical distance falls to about 0.01 eV.", "HSE06 puts the conduction bottom near k = (0, 0.33, −0.33), so the electrons' masses may differ from these.", "HSE06 puts the valence top near k = (0, 0.33, −0.33), so the holes' masses may differ from these.", "The remaining notes are on the crystal's structure and ground state.", "Its volume ends 5% smaller than in the measured structure from which it began. The calculation leaves out thermal and zero-point expansion."], "on_the_method": {"known_error": "We have no test on bands as narrow as its electrons' and holes', whose masses depend strongly on the functional, and whose real carriers often hop as small polarons."}}, "run_times": {"this_property": ["r²SCAN+rVV10 single point with band energies, 6 runs (44 atoms, 36 k-points): from 23 s (bands at 2 k-points) to 97 s (bands at 307 k-points) on 16 vCPUs, summing to 6.4 min.", "BoltzTraP2, band interpolation and Boltzmann transport (44 atoms, 15 bands, 546 irreducible k-points): 7 s on 4 vCPUs (Intel Xeon).", "Together these used 1.7 vCPU-hours."]}}